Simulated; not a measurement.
{"what": "the Si 2p and N 1s XPS lines at a defect", "defect": "a dangling bond on Si, backed by two C and one N", "place": "0.7 Å into the 4H-SiC from interface 2, 4H-SiC(11-20) under nitrided SiO₂", "stack": "nitrided SiO₂ on 4H-SiC(11-20)", "series": ["XPS lines: the dangling bonds of one stack, in a stack of nitrided SiO₂ on 4H-SiC(11-20)"], "model": "The clean cell has 251 atoms and is 10.7 × 10.1 Å in the plane. It repeats 15 Å of 4H-SiC and 12 Å of amorphous SiO₂, with no vacuum. In the plane the 4H-SiC has r²SCAN's lattice constant (a = 3.078 Å). The film is one small, fully bonded network of about 2.3 g/cm³, which stands in for the glass. Each face has seven Si–O and one C–Si bonds to the film, with six threefold N atoms in place of C. The cell is one of 48 networks that were annealed by switching bonds under a model of springs, with four H atoms on chosen sorts of site. The learned potential PET-MAD relaxed the lowest, and r²SCAN chose among eight for a low energy, a clean gap, a small field in the channel and a usual density. The cell was aged until 47 anneals and pushes with PET-MAD proposed nothing that r²SCAN put 0.01 eV lower. r²SCAN then relaxed its atoms and its period. A real interface has many local structures, and this is only one.", "method": "XPS binding energies by ΔSCF in VASP 6.6.1, with plane waves to 420 eV and PAW potentials, in the screened hybrid HSE06, the meta-GGA r²SCAN and the GGA PBEsol, each self-consistent. A binding energy is the total energy with one core electron taken from one atom, less the ground state's, with the atoms held. The valence electrons relax about the hole. The hole is spherical and has no spin, and the other core electrons are frozen, so there are no multiplets, spin–orbit splittings, satellites or widths. The structures were relaxed beforehand in our DFT code's HSE06. The runs have the one k-point (¼, ¼, ¼). The electron leaves the cell, and the hole's periodic images are removed by this study's own solution of Komsa and Pasquarello's model, with the layers' calculated optical permittivities. That leaves a lone hole at its nearest interface, with the thick layer on each side going on for ever, and with any layer of under 8.5 Å between them as it is. No layer has free carriers. The defect has the lowest form that a search found near its site, from starts that were built by rule or proposed by learned potentials. It's named as it was built, and its bonds show what it became. Only a few of the added and near atoms have a hole. Most near ones were picked for a bond to an added atom or for the largest change of their potential in our DFT code, so they aren't typical. Each charge has the spin that a search for lower electronic states found in our DFT code, and keeps it with the hole. Of the charges that stayed at the defect, those given are up to three that HSE06 has lowest as the Fermi level crosses the gap of 4H-SiC, with the one at its top, and the neutral one of a bare O vacancy. None under −4 was tried, and those over +4 only for some impurities and added protons. The defect's own images are removed by that model too, with static permittivities, and its cell is lined up with the clean stack at the far atoms. The PAW files are C, H, N, O and Si_GW. VASP's warning from BRMIX comes once, as a charged cell's run starts from neutral atoms' densities, and is harmless there. Where mixing didn't settle, a run went on by direct minimisation, and any error from FEXCP is that first try's.", "known_errors": "Against measurements, this study's HSE06 values (r²SCAN's at metals) were off on average by 0.32 eV (28.4%) in 55 shifts of atoms at interfaces or defects (with the right sign in 50 of the 51 of 0.3 eV or more), 0.33 eV (12.1%) in 16 shifts between layers (with the right sign in 16 of the 16 of 0.3 eV or more) and 0.42 eV (42% of a typical shift of 1 eV) in 38 lines counted from another element's or from a metal's Fermi level. Our marks are 25% with nine right signs in ten for each of the first two groups, and 0.5 eV for the third. By those, the first misses. Without GeO₂'s values, whose miss led us to change Ge's PAW file, the first group was 0.29 eV (26.6%) off, and the first misses. 49 more measured values have no calculated one. A measured peak's assignment to a bonding is itself often inferred, and some were measured on another shell, as Ga's and Ge's 3d. Of the shifts in the first two groups, Si's 36 were 0.20 eV (10.8%) off. As a test of the frozen core, HSE06's shifts between gas molecules were set against all-electron ΔSCF in PySCF: Si 2p was, on average over 5 shifts, 0.26 eV (12%) too large; N 1s was, on average over 5 shifts, 0.07 eV (2%) off. In r²SCAN, a cell of twice the area moved six shifts in three clean stacks by up to 0.04 eV (4% of a shift of 1 eV), and a 4 × 4 mesh of k-points by up to 0.01. A shift between two layers includes this model's interface dipole. Its error can only be judged from the band offsets, which have the functional's own error too. Over this study's defects the size checks average 0.02, 0.03 and 0.07 eV at charges 0, ±1 and ±2 (about 9, 3 and 6% of the initial-state changes), though far-reaching forms have none. At ±3 and ±4, where few have one, the correction for the defect's images averages 0.4 eV (25%). No higher charge has one, so those are the least sure. ", "notes": ["An unpaired electron splits the lines of the atoms that it lies on, and the values are of the mean.", "No value is given where it wasn't run, as r²SCAN's hole had drawn electrons into an empty level. That is so in HSE06 for Si1 in charge +1 and Si1 in charge 0.", "No value is given where the hole pulls an empty level under the filled ones, and draws electrons into it, which sudden photoemission need not do. That is so in r²SCAN and PBEsol for Si1 in charge +1 and Si1 in charge 0."], "conventions": "A shift is positive where the binding energy is higher, and counts from a layer's mean line in the clean stack: Si 2p from that of the 4H-SiC. A mean line is that of the layer's regular inner atoms, with their mean initial state and the mean screening of up to three of them. A shift's initial-state part is that of the core's Kohn–Sham level in the ground state, and its final-state part is the rest, which comes from how the hole is screened. Each binding energy is calculated as a difference from the same line in a gas, and put on an absolute scale by the measured Si 2p at 107.3 eV in SiH₄ (as given in Ozaki, arXiv:1607.05544, 2016) and N 1s at 405.56 eV in NH₃ (as given in Huang, J. Chem. Theory Comput., 20, 7990, 2024). A shift uses no measured value. The valence edge of 4H-SiC is its bulk's, at the layer's middle in the clean stack, in each functional's own bands, and a crystal's includes spin–orbit coupling. Its distance from this cell's last filled level is our DFT code's, with r²SCAN's for PBEsol. A measurement from the Fermi level is higher by that level's height over the edge. An IAO charge is an atom's charge in our DFT code's intrinsic atomic orbitals, in HSE06, without the hole. Atoms keep their numbers in the clean stack. A depth counts from the plane that divides two layers, which an interface's own atoms can lie on either side of. Both interfaces are 4H-SiC(11-20) under nitrided SiO₂. Added atoms follow the last. A change is an atom's binding energy with the defect, less its own in the clean stack. Places in Å count from the defect's centre, with z across the layers. A size check is what a cell of twice the area, relaxed again, would add to a line's initial-state part, going by the potential at that atom in our DFT code's HSE06. The values don't include it.", "mean_lines_of_the_clean_stack": [{"line": "Si 2p", "layer": "4H-SiC", "inner_atoms": 48, "of_which_a_hole_counts_in_the_mean": 1, "shift_eV": "the zero", "Si 2p binding energy from the valence edge of 4H-SiC, eV": {"HSE06": 99.26, "r²SCAN": 99.61, "PBEsol": 99.83}, "standard_deviation_of_their_initial_state_shifts_in_PBEsol_eV": 0.07, "slope_of_the_layer's_initial_state_shifts_along_z_in_PBEsol_eV_per_nm": 0.0, "part of the line that is screening by the other layers, in the continuum model, eV": 0.04}, {"line": "Si 2p", "layer": "amorphous SiO₂", "inner_atoms": 16, "of_which_a_hole_counts_in_the_mean": 3, "shift_eV": {"HSE06": 2.8, "r²SCAN": 2.86, "PBEsol": 2.62}, "Si 2p binding energy from the valence edge of 4H-SiC, eV": {"HSE06": 102.06, "r²SCAN": 102.47, "PBEsol": 102.45}, "standard_deviation_of_their_initial_state_shifts_in_PBEsol_eV": 0.14, "slope_of_the_layer's_initial_state_shifts_along_z_in_PBEsol_eV_per_nm": 0.04, "part of the line that is screening by the other layers, in the continuum model, eV": -0.16}], "the_same_atoms_in_the_clean_stack": [{"atom": "Si1", "place": "0.7 Å into the 4H-SiC from interface 2", "bonds_angstrom": {"H164": 1.473, "N2": 1.775, "C20": 1.902, "C8": 1.927}, "iao_charge": 1.02, "Si 2p shift, eV": {"HSE06": 0.46, "r²SCAN": 0.47, "PBEsol": 0.42}, "parts_of_PBEsol's_shift_eV": {"initial_state": 0.09, "final_state": 0.33}}, {"atom": "N2", "place": "0.9 Å into the 4H-SiC from interface 2", "bonds_angstrom": {"Si11": 1.759, "Si17": 1.761, "Si1": 1.775}, "bond_angles_degrees": [114, 115, 117], "iao_charge": -1.07, "N 1s binding energy from the valence edge of 4H-SiC, eV": {"HSE06": 395.97, "r²SCAN": 396.35, "PBEsol": 396.69}}], "with_the_defect": [{"charge": "+1", "net_spin_moment_mu_B": 0, "Fermi levels at which our DFT code's HSE06 has it lowest of the charges that stayed at the defect, in eV over the valence edge of 4H-SiC where that layer comes nearest, in a gap of 3.13 eV": [0.0, 1.4], "place": "0.9 Å into the 4H-SiC from interface 2", "atoms_with_a_hole": [{"atom": "Si1", "which": "0.0 Å from the defect's centre", "place": "0.9 Å into the 4H-SiC from interface 2", "bonds_angstrom": {"N2": 1.703, "C20": 1.813, "C8": 1.835}, "bond_angles_degrees": [113, 117, 123], "iao_charge": 1.29, "size_check_eV": -0.02}, {"atom": "N2", "which": "1.7 Å from the defect's centre", "place": "0.9 Å into the 4H-SiC from interface 2", "bonds_angstrom": {"Si1": 1.703, "Si11": 1.795, "Si17": 1.814}, "bond_angles_degrees": [106, 113, 123], "iao_charge": -1.04, "N 1s binding energy from the valence edge of 4H-SiC, eV": {"HSE06": 397.08, "r²SCAN": 397.4, "PBEsol": 397.64}, "change_eV": {"HSE06": 1.11, "r²SCAN": 1.05, "PBEsol": 0.96}, "parts_of_PBEsol's_change_eV": {"initial_state": 1.13, "final_state": -0.17}, "size_check_eV": -0.01}], "near_atoms_angstrom": {"Si1": [0.0, 0.0, 0.0], "N2": [-0.23, 1.69, -0.06], "C20": [-1.09, -0.82, 1.19], "C8": [1.6, -0.81, -0.37], "Si17": [0.73, 2.37, 1.32], "Si21": [2.5, -0.17, 1.33], "Si33": [-0.18, -0.17, 2.85], "Si11": [-1.85, 2.45, -0.23], "Si29": [-2.89, -0.15, 1.27], "Si19": [-1.03, -2.73, 1.26], "Si7": [1.52, -2.8, -0.31], "Si176": [2.74, 0.04, -1.69], "C22": [2.48, 1.71, 1.31], "C34": [-0.17, 1.72, 2.83], "C40": [1.58, -0.81, 2.81], "N6": [-0.11, -3.42, -0.06], "O213": [2.79, 1.65, -1.43]}, "PBEsol's initial-state changes of the near atoms' lines, with no hole, eV": {"Si1 2p": 1.78, "N2 1s": 1.13, "C20 1s": 1.12, "C8 1s": 1.1, "Si17 2p": 0.72, "Si21 2p": 0.75, "Si33 2p": 0.76, "Si11 2p": 0.61, "Si29 2p": 0.55, "Si19 2p": 0.53, "Si7 2p": 0.53, "Si176 2p": 0.6, "C22 1s": 0.57, "C34 1s": 0.58, "C40 1s": 0.57, "N6 1s": 0.48, "O213 1s": 0.54}}, {"charge": "0", "net_spin_moment_mu_B": 1, "hirshfeld_spins_in_dft's_HSE06": {"Si1": 0.6}, "Fermi levels at which our DFT code's HSE06 has it lowest of the charges that stayed at the defect, in eV over the valence edge of 4H-SiC where that layer comes nearest, in a gap of 3.13 eV": [1.41, 2.76], "place": "0.7 Å into the 4H-SiC from interface 2", "atoms_with_a_hole": [{"atom": "Si1", "which": "0.0 Å from the defect's centre", "place": "0.7 Å into the 4H-SiC from interface 2", "bonds_angstrom": {"N2": 1.78, "C20": 1.91, "C8": 1.935}, "bond_angles_degrees": [106, 108, 116], "iao_charge": 0.86, "size_check_eV": 0.0}, {"atom": "N2", "which": "1.8 Å from the defect's centre", "place": "0.9 Å into the 4H-SiC from interface 2", "bonds_angstrom": {"Si11": 1.758, "Si17": 1.763, "Si1": 1.78}, "bond_angles_degrees": [114, 115, 116], "iao_charge": -1.06, "N 1s binding energy from the valence edge of 4H-SiC, eV": {"HSE06": 395.94, "r²SCAN": 396.32, "PBEsol": 396.66}, "change_eV": {"HSE06": -0.02, "r²SCAN": -0.03, "PBEsol": -0.02}, "parts_of_PBEsol's_change_eV": {"initial_state": 0.06, "final_state": -0.08}, "size_check_eV": 0.0}], "near_atoms_angstrom": {"Si1": [0.0, 0.0, 0.0], "N2": [-0.08, 1.77, 0.21], "C20": [-0.92, -0.76, 1.49], "C8": [1.78, -0.76, -0.07], "Si17": [0.87, 2.39, 1.56], "Si11": [-1.67, 2.5, 0.04], "Si21": [2.63, -0.14, 1.56], "Si33": [-0.04, -0.13, 3.08], "Si29": [-2.71, -0.11, 1.53], "Si19": [-0.88, -2.65, 1.53], "Si7": [1.68, -2.72, -0.04], "Si176": [2.89, 0.07, -1.39], "N6": [0.05, -3.36, 0.22], "O210": [-2.29, 2.2, -1.44], "C22": [2.63, 1.76, 1.58], "C30": [-2.68, 1.78, 1.48], "C34": [-0.02, 1.76, 3.1]}, "PBEsol's initial-state changes of the near atoms' lines, with no hole, eV": {"Si1 2p": 0.18, "N2 1s": 0.06, "C20 1s": 0.12, "C8 1s": 0.1, "Si17 2p": 0.01, "Si11 2p": 0.0, "Si21 2p": 0.01, "Si33 2p": 0.02, "Si29 2p": 0.0, "Si19 2p": 0.0, "Si7 2p": 0.0, "Si176 2p": 0.0, "N6 1s": 0.0, "O210 1s": -0.01, "C22 1s": 0.01, "C30 1s": 0.01, "C34 1s": 0.02}}, {"charge": "−1", "net_spin_moment_mu_B": 0, "Fermi levels at which our DFT code's HSE06 has it lowest of the charges that stayed at the defect, in eV over the valence edge of 4H-SiC where that layer comes nearest, in a gap of 3.13 eV": [2.77, 3.13], "place": "0.4 Å into the 4H-SiC from interface 2", "atoms_with_a_hole": [{"atom": "Si1", "which": "0.0 Å from the defect's centre", "place": "0.4 Å into the 4H-SiC from interface 2", "bonds_angstrom": {"N2": 1.888, "C20": 2.053, "C8": 2.081}, "bond_angles_degrees": [98, 99, 107], "iao_charge": 0.38, "Si 2p shift, eV": {"HSE06": -1.6, "r²SCAN": -1.61, "PBEsol": -1.42}, "parts_of_PBEsol's_shift_eV": {"initial_state": -1.49, "final_state": 0.07}, "change_eV": {"HSE06": -2.06, "r²SCAN": -2.09, "PBEsol": -1.83}, "parts_of_PBEsol's_change_eV": {"initial_state": -1.59, "final_state": -0.24}, "size_check_eV": 0.01}, {"atom": "N2", "which": "1.9 Å from the defect's centre", "place": "0.9 Å into the 4H-SiC from interface 2", "bonds_angstrom": {"Si11": 1.726, "Si17": 1.727, "Si1": 1.888}, "bond_angles_degrees": [110, 115, 122], "iao_charge": -1.06, "N 1s binding energy from the valence edge of 4H-SiC, eV": {"HSE06": 394.75, "r²SCAN": 395.15, "PBEsol": 395.58}, "change_eV": {"HSE06": -1.22, "r²SCAN": -1.2, "PBEsol": -1.1}, "parts_of_PBEsol's_change_eV": {"initial_state": -0.97, "final_state": -0.13}, "size_check_eV": 0.01}], "near_atoms_angstrom": {"Si1": [0.0, 0.0, 0.0], "N2": [0.05, 1.83, 0.46], "C20": [-0.78, -0.73, 1.75], "C8": [1.94, -0.74, 0.18], "Si11": [-1.51, 2.54, 0.29], "Si29": [-2.55, -0.08, 1.77], "Si17": [0.99, 2.41, 1.79], "Si176": [3.02, 0.08, -1.12], "Si19": [-0.74, -2.59, 1.77], "Si7": [1.82, -2.66, 0.21], "Si21": [2.75, -0.12, 1.79], "Si33": [0.09, -0.11, 3.29], "N6": [0.19, -3.32, 0.47], "O210": [-2.18, 2.29, -1.19], "O245": [0.63, -1.83, -2.97], "C30": [-2.55, 1.82, 1.73], "O229": [0.19, 0.66, -3.55]}, "PBEsol's initial-state changes of the near atoms' lines, with no hole, eV": {"Si1 2p": -1.59, "N2 1s": -0.97, "C20 1s": -0.81, "C8 1s": -0.86, "Si11 2p": -0.63, "Si29 2p": -0.56, "Si17 2p": -0.66, "Si176 2p": -0.61, "Si19 2p": -0.55, "Si7 2p": -0.57, "Si21 2p": -0.61, "Si33 2p": -0.62, "N6 1s": -0.53, "O210 1s": -0.51, "O245 1s": -0.42, "C30 1s": -0.46, "O229 1s": -0.44}}], "agreement_of_the_functionals_on_the_changes": {"margin": 0.1, "all methods": {"on_each_atom's_sign": {"agree": 3, "disagree": 0, "too_close_to_tell": 1}, "on_each_pair's_order": {"agree": 6, "disagree": 0}}, "r²SCAN against HSE06": {"on_each_atom's_sign": {"agree": 3, "disagree": 0, "too_close_to_tell": 1}, "on_each_pair's_order": {"agree": 6, "disagree": 0}, "mean_difference": -0.02, "mean_absolute_difference_as_percent_of_the_mean_size": 2.7, "mean_absolute_difference_in_changes_between_atoms_as_percent_of_their_mean_size": 2.4}, "PBEsol against HSE06": {"on_each_atom's_sign": {"agree": 3, "disagree": 0, "too_close_to_tell": 1}, "on_each_pair's_order": {"agree": 6, "disagree": 0}, "mean_difference": 0.05, "mean_absolute_difference_as_percent_of_the_mean_size": 11.3, "mean_absolute_difference_in_changes_between_atoms_as_percent_of_their_mean_size": 11.8}}, "median minutes for one hole on 32 CPUs, with each functional starting from the last one's orbitals": {"PBEsol": 2.5, "r²SCAN": 3.2, "HSE06": 13.3}, "run_times": ["single points of the ground state in VASP, in PBEsol, then r²SCAN, then HSE06, 4 runs (250 to 251 atoms): 1,236 to 3,329 s each on 32 vCPUs (AMD EPYC, Intel Xeon).", "single points with a core hole in VASP, in PBEsol, then r²SCAN, then HSE06, 10 runs (250 to 251 atoms): 838 to 2,449 s each on 32 vCPUs (AMD EPYC, Intel Xeon).", "single points with a core hole in VASP, in PBEsol, then r²SCAN, 2 runs (250 atoms): 545 to 1,005 s each on 32 vCPUs (AMD EPYC, Intel Xeon)."]}